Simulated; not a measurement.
{"formula": "Mg2Al2S5", "space_group": "P-3m1", "property": "point defect", "of": {"defect": "Ni on Mg's site"}, "method": {"name": "HSE06 supercell at one k-point, with the atoms held where r²SCAN+rVV10 left them after a search in PBEsol, and corrected for its size", "program": "VASP 6.6.1, with our DFT code for the band gap and the permittivities, and pydefect 0.10.1 for the correction", "known_error": "Twelve levels of V to Ni in five semiconductors, none an oxide or halide, lay 0.2 eV too near the valence band on average and up to 0.75."}, "notes": ["Charges from +2 to −2 were calculated, in a supercell of 63 atoms whose images lie 9.7 Å apart. There, at one mean-value k-point, away from Γ, VASP relaxed 27 defect structures with PBEsol, and then, with r²SCAN+rVV10, the best at each charge that the defect held. A relaxation stops, often at its first step in the second functional, once it is predicted to gain under 4 meV more in the first or 8 meV in the second, and that gain is counted. One that runs out of steps may have up to 50 meV left. The size correction (after Kumagai and Oba) uses a static permittivity of 6.6 to 9.6 by axis.", "VASP then ran HSE06 on five of the defect's structures and on the perfect cell, with the atoms held. Those are the states that were stable in r²SCAN or might become so, with any other spin that lay lowest in PBEsol but that neither of the two could hold, and the hybrid hasn't tested any other charge. The valence-band top is the perfect cell's highest level, moved by r²SCAN's step from its k-point to the true top, and the gap of 2.9 eV is HSE06's by our DFT code.", "Where Ni has a partly filled d or f shell, its levels are less sure, since its structures and spins come from semilocal functionals, and a hybrid too can misplace such a shell.", "An electron that might trap itself beside it wasn't sought. Only the nearest neighbours are listed, so longer bonds may be left out.", "The remaining notes are on the crystal's structure and ground state.", "The gap in r²SCAN+rVV10 is typically 20 to 30% too narrow, by our tests."], "caution": "Some of these results are doubtful; see the notes after them.", "structure": {"cell": {"a": 3.683, "c": 15.205}, "sites": [["Mg", "2d", "1/3", "2/3", 0.0992], ["Al", "2d", "1/3", "2/3", 0.6692], ["S", "1a", 0, 0, 0], ["S", "2d", "1/3", "2/3", 0.3934], ["S", "2d", "1/3", "2/3", 0.811]], "relaxed_in": "r²SCAN+rVV10", "starting_structure": "a calculated one, made by putting other elements into a structure from the Materials Project or the Crystallography Open Database and relaxing it with the learned potential PET-OMat"}, "values": {"host_band_gap_eV": 2.94, "stable_charges": [1, 0], "transition_levels": [{"charges": "+1/0", "above_valence_band_eV": 0.2, "below_conduction_band_eV": 2.74}]}, "ground_state": {"method": "r²SCAN+rVV10", "program": "our DFT code", "energy_above_hull_meV_per_atom": 29, "magnetic_order": "none"}, "notes_on_the_results": {"notes": ["As the Fermi level rises through the gap, the defect's charge goes from +1 to 0. (+1/0) lies 0.20 eV above the valence-band top and 2.74 eV below the conduction-band bottom. No negative state was found to be stable in the gap (though the crossing (0/−1) lies only 0.08 eV inside the conduction band).", "Counting from the valence-band top, the study from r²SCAN+rVV10's energies, in the same gap, has (+2/+1) at 0.35 eV; (+1/0) at 0.59 eV; (0/−1) at 2.88 eV.", "At a charge of 0, with two unpaired electrons and 85% of the atoms' spin on one Ni, it has 6 S at 2.40 to 2.56 Å, where Mg had 6 S at 2.53 to 2.61 Å. At a charge of +1, with one unpaired electron and 77% of the atoms' spin on one Ni, it has 6 S at 2.31 to 2.62 Å, where Mg had 6 S at 2.53 to 2.61 Å.", "HSE06 often makes so wide a gap too narrow, by a few tenths of an eV or, in the widest, by over 2 eV, so levels may lie further from one edge or both than is given, and one just inside the true gap may be missed."]}, "run_times": {"this_property": ["Our DFT code, r²SCAN single point, 2 runs (9 atoms): 6 s (300 k-points) and 8 s (72 k-points) on 4 vCPUs (AMD EPYC).", "Our DFT code, r²SCAN single point with band energies, 2 runs (9 atoms, 72 k-points): 7 s (bands at 26 k-points) and 11 s (bands at 74 k-points) on 4 vCPUs (AMD EPYC).", "Our DFT code, HSE06 single point with band energies (9 atoms, 72 k-points, bands at 1 k-point): 22 s on 16 vCPUs (AMD EPYC).", "Our DFT code, r²SCAN single point with band energies (9 atoms, 144 k-points, bands at 4 k-points): 6 s on 4 vCPUs (Intel Xeon 6975P-C).", "Our DFT code, r²SCAN DFPT Γ-point phonons, permittivity and Born charges with their ground state (9 atoms, 144 k-points, further k-points of its own for the field's response): 74 s on 4 vCPUs (Intel Xeon 6975P-C).", "pydefect, finite-size charge corrections, 31 runs: 2 to 3 s each on 4 vCPUs, summing to 70 s.", "Its runs, timed or not, include those on the perfect crystal, and the semilocal search for the defect's structures."]}}